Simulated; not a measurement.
{"series": "CH3CO* → CH3* + CO* on Rh(111)", "what_changes": "the layer that covers the face", "about": "These values are gathered from the members' own records, and the series may have further members that aren't given here. A pair of members is compared in the methods that have both. The methods disagree on it if two put it in opposite orders, each by more than any stated margin, and it's otherwise too close to tell if one is within that margin. Signs are counted likewise. A percentage is null where the mean size is within the margin. Agreement between methods doesn't show that they're right.", "quantities": [{"quantity": "the top above the reactants, in eV", "methods_and_checks": ["Plane-wave PAW DFT. rev-vdW-DF2 made the structures and vibrations, from starts that learned potentials proposed, and r²SCAN+rVV10, optB88-vdW and RPBE are single points on those structures. optB88-vdW is close kin to rev-vdW-DF2, so their agreement shows little. RPBE has no dispersion, so it binds large fragments too weakly, to the slab and to each other. A star marks what is adsorbed. Energies are electronic, with no zero-point energy unless they say so. PET-MAD ran with D3 dispersion. A covered cell keeps its whole layer, and no barrier to getting through that is counted. Against 15 barriers of small molecules on Ru, Rh, Ir and NiAl, derived from measurements (three are those of functionals that match molecular beams, one of them RPBE), the mean absolute error was 0.41 eV (46% of the mean size) in rev-vdW-DF2, 0.50 (55%) in r²SCAN+rVV10, 0.35 (39%) in optB88-vdW and 0.16 (18%) in RPBE. On average rev-vdW-DF2 put the 7 from the gas 0.56 eV (77%) too low, the 5 splittings on the surface 0.29 eV (31%) too low and the 3 recombinations 0.28 eV (22%) too high. In rev-vdW-DF2, 29 differences between them of over 0.2 eV (0.87 on average) were 58% off, and 86% had the right sign. So rev-vdW-DF2 missed our pass mark (0.2 eV and 25%, with differences under 50% off and 85% right in sign). RPBE met it. Trends between faces are barely tested. No measured case had a halogen, a precursor or a large ligand, or was on Mo or a silicide. That check is of clean faces. Among spectators only two values were checked, water's binding among O on Ru and CO's barrier to burning among O on Rh (with 0.44 of a layer, against the measured 0.5), and the mean absolute error was 0.18 eV (20% of the mean size) in rev-vdW-DF2, 0.33 (37%) in r²SCAN+rVV10, 0.18 (21%) in optB88-vdW and 0.27 (30%) in RPBE. These are too few for a pass."], "members": [{"member": "none", "rev-vdW-DF2": 1.09, "r²SCAN+rVV10": 1.06, "optB88-vdW": 1.17, "RPBE": 1.25}, {"member": "O*, 12 in the cell, or 11.9 a nm²", "rev-vdW-DF2": 1.29, "r²SCAN+rVV10": 1.26, "optB88-vdW": 1.32, "RPBE": 1.37}], "agreement": {"margin": 0.05, "all methods but RPBE": {"on_each_member's_sign": {"agree": 2, "disagree": 0}, "on_each_pair's_order": {"agree": 1, "disagree": 0}}, "all methods": {"on_each_member's_sign": {"agree": 2, "disagree": 0}, "on_each_pair's_order": {"agree": 1, "disagree": 0}}, "r²SCAN+rVV10 against rev-vdW-DF2": {"on_each_member's_sign": {"agree": 2, "disagree": 0}, "on_each_pair's_order": {"agree": 1, "disagree": 0}, "mean_difference": -0.03, "mean_absolute_difference_as_percent_of_the_mean_size": 2.5, "mean_absolute_difference_in_changes_between_members_as_percent_of_their_mean_size": 0.0}, "optB88-vdW against rev-vdW-DF2": {"on_each_member's_sign": {"agree": 2, "disagree": 0}, "on_each_pair's_order": {"agree": 1, "disagree": 0}, "mean_difference": 0.055, "mean_absolute_difference_as_percent_of_the_mean_size": 4.6, "mean_absolute_difference_in_changes_between_members_as_percent_of_their_mean_size": 25.0}, "RPBE against rev-vdW-DF2": {"on_each_member's_sign": {"agree": 2, "disagree": 0}, "on_each_pair's_order": {"agree": 1, "disagree": 0}, "mean_difference": 0.12, "mean_absolute_difference_as_percent_of_the_mean_size": 10.1, "mean_absolute_difference_in_changes_between_members_as_percent_of_their_mean_size": 40.0}}}]}